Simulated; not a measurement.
{"step": "SiBr2Cl2* → SiBr2Cl* + Cl*", "face": "C54-TiSi₂(111)", "about": "Part of a network of reactions for the thermal atomic layer deposition of TiSi2 on itself. The slab was cut from the crystal at rev-vdW-DF2's lattice (a = 4.805, b = 8.267, c = 8.541 Å), and is 6.9 Å thick, with its lowest 42% of atoms held and Si outermost. In rev-vdW-DF2 it had the lowest surface energy of 26 endings of 9 low-index faces that aren't polar, each in its smallest cell, at chemical potentials midway between those of the film's equilibria with its two neighbouring solids. In rev-vdW-DF2's tests of this slab with Cl, CO and an adatom, a finer k-mesh than the energies' moved an energy of adsorption by up to 0.01 eV (1.1%), a wider cell (where the site was the same) by 0.006 eV (0.5%), and more held layers by 0.04 eV (3.5%), where the percentages are of those energies' mean size. The film is taken to be this form of the crystal, though it may grow in another, or be amorphous.", "method": "Plane-wave PAW DFT in our DFT code. rev-vdW-DF2 made the structures and vibrations, from starts that learned potentials proposed, and r²SCAN+rVV10, optB88-vdW and RPBE are single points on those structures. optB88-vdW is close kin to rev-vdW-DF2, so their agreement shows little, and RPBE has no dispersion, so it binds large fragments too weakly. A star marks what is adsorbed. Each fragment is alone in its cell on a clean face, where a film that grows is crowded and rough. Energies are electronic, with no zero-point energy unless they say so. The slab is Ti24Si48, with its lowest 30 atoms held, in a cell of 1.36 nm² by 25 Å, with a dipole correction. Its k-mesh is 2×2 shifted for structures and 3×3 for energies, which are extrapolated from a Gaussian smearing of 0.2 eV. Each energy had a search for lower electronic states. rev-vdW-DF2's also tested for a magnet, and the other methods have spin only where it found one. Wavenumbers are with the slab held still, so by the reduced mass the stretch of a bond to one of its atoms is too low, by up to about half where that atom is much the lighter. Reactants and products are each at their lowest found, and apart, from runs that aren't among those timed here. For a metal complex that any cycle doses, a whole silane, H2, O2, O3 and N2O, that is only among the forms in which it lands from the gas. Free molecules and solids were relaxed in rev-vdW-DF2 too, in cells and meshes of their own, and each method has one cutoff for them and the slab. Atoms count as bonded within 1.22 times the sum of their covalent radii plus 0.1 Å, and hollows of different stacking aren't told apart.", "search": "The learned potential PET-MAD began 18 scans and 40 guesses with the bonds half made, and refined the lowest, which it also tried at 24 other places. Another learned potential climbed from 32 copies of the lowest tops. DFT tried 2 of the lowest paths, and a lower one may exist. Moves between sites and conformers are taken to be faster than the step. One calculator jumped between all these structures, which is the likely cause of any warning on its trajectory's energy.", "known_errors": ["Against 15 barriers of small molecules on Ru, Rh, Ir and NiAl, derived from measurements (three are those of functionals that match molecular beams, one of them RPBE), the mean absolute error was 0.41 eV (46% of the mean size) in rev-vdW-DF2, 0.50 (55%) in r²SCAN+rVV10, 0.35 (39%) in optB88-vdW and 0.16 (18%) in RPBE. On average rev-vdW-DF2 put the 7 from the gas 0.56 eV (77%) too low, the 5 splittings on the surface 0.29 eV (31%) too low and the 3 recombinations 0.28 eV (22%) too high. In rev-vdW-DF2, 29 differences between them of over 0.2 eV (0.87 on average) were 58% off, and 86% had the right sign. So rev-vdW-DF2 missed our pass mark (0.2 eV and 25%, with differences under 50% off and 85% right in sign). RPBE met it. Trends between faces are barely tested. No measured case had a halogen, a precursor or a large ligand, or was on Mo or a silicide.", "A random 162 steps were searched again on PET-MAD alone, about three times as hard and from another seed. In rev-vdW-DF2 its top was over 0.1 eV lower (about 14% of a typical barrier) in 24, and that much higher in 11. Only 10 of the lower ones were converged saddles that lead to the products, and those were at most 0.5 eV lower.", "As a test of the program alone, VASP made r²SCAN+rVV10 single points on the same structures for 1099 steps of smaller fragments without spin. Its barriers differed from our DFT code's by a mean 0.004 eV (0.6% of their mean size), and by at most 0.03."], "outcome": "The top is a saddle that was converged on DFT's forces, with a negative curvature along its mode. DFT relaxations from its two sides gave the structures before and after it. Those could stop at 0.05 eV/Å, so either may be a shelf and no true minimum.", "top_above_the_reactants_eV": {"rev-vdW-DF2": 0.52, "r²SCAN+rVV10": 0.65, "optB88-vdW": 0.57, "RPBE": 0.82, "range": "0.30 eV, 47% of their mean size (0.13 eV without RPBE)"}, "top_above_the_free_molecule_eV": {"rev-vdW-DF2": 0.07, "r²SCAN+rVV10": 0.2, "optB88-vdW": 0.01, "RPBE": 1.06, "range": "1.05 eV, 313% of their mean size (0.19 eV without RPBE)", "signs": "too near zero to tell"}, "reaction_energy_eV": {"rev-vdW-DF2": -0.85, "r²SCAN+rVV10": -0.71, "optB88-vdW": -0.75, "RPBE": -0.36, "range": "0.49 eV, 73% of their mean size (0.14 eV without RPBE)", "signs": "agree"}, "rates": {"about": "By transition-state theory, at kT/h over the highest in free energy of the top and the two sides, with no tunnelling, diffusion or count of equivalent paths. Where two fragments meet, a constant is per site, and is to be multiplied by both coverages. The adsorbate's atoms vibrate harmonically on a rigid slab, with imaginary modes and those under 50 cm⁻¹ raised to that, which understates the entropy of what is loosely bound.", "°C": [200, 300, 400], "forward": {"rev-vdW-DF2_zero_point_change_to_the_top_eV": -0.03, "rev-vdW-DF2_prefactor_over_the_top_at_300_°C_per_s": "2.6e+12", "log10_rate_constant_per_s": {"rev-vdW-DF2": [7.2, 8.1, 8.8], "r²SCAN+rVV10": [5.7, 6.9, 7.7], "optB88-vdW": [6.6, 7.7, 8.4], "RPBE": [3.9, 5.4, 6.5], "range": [3.3, 2.7, 2.3], "range_without_RPBE": [1.5, 1.2, 1.1]}}, "backward": {"rev-vdW-DF2_zero_point_change_to_the_top_eV": 0.0, "rev-vdW-DF2_prefactor_over_the_top_at_300_°C_per_s": "2.4e+12", "log10_rate_constant_per_s": {"rev-vdW-DF2": [-2.3, 0.3, 2.1], "r²SCAN+rVV10": [-2.2, 0.3, 2.1], "optB88-vdW": [-1.7, 0.7, 2.5], "RPBE": [-0.3, 1.9, 3.5], "range": [2.0, 1.6, 1.4], "range_without_RPBE": [0.6, 0.4, 0.4]}}, "from_the_gas": {"about": "Of an ideal gas that is trapped at every collision, and then either leaves or takes this step, on 15 sites a nm².", "collisions_per_site_and_s_at_10_Pa": [5000.0, 4600.0, 4200.0], "log10_chance_per_collision": {"rev-vdW-DF2": [-5.7, -5.4, -5.1], "r²SCAN+rVV10": [-7.1, -6.5, -6.1], "optB88-vdW": [-5.0, -4.8, -4.6], "RPBE": [-16.3, -14.1, -12.5], "range": [11.3, 9.3, 7.9], "range_without_RPBE": [2.1, 1.7, 1.5]}}}, "in_rev-vdW-DF2": {"apart": {"SiBr2Cl2*": "no bond to the slab", "Cl*": "Cl to 1 Si and 1 Ti", "SiBr2Cl*": "Si to 1 Si and 1 Ti"}, "along_the_path": {"before": {"eV_against_the_top_on_the_structures_mesh": -0.47, "parting_Si2–Cl3_Å": 2.04, "bonded": "no bond to the slab"}, "top": {"eV_against_the_top_on_the_structures_mesh": 0.0, "parting_Si2–Cl3_Å": 2.23, "bonded": "Si to 1 Si; Cl to 1 Ti"}, "after": {"eV_against_the_top_on_the_structures_mesh": -0.96, "parting_Si2–Cl3_Å": 3.87, "bonded": "Si to 1 Si; Cl to 1 Si and 1 Ti"}}, "at_the_top": {"bonds_to_the_slab_Å": {"Si2–Si(s)": [2.84], "Cl3–Ti(s)": [2.65]}, "own_bonds_Å": {"Cl1–Si2": 2.08, "Si2–Cl3": 2.23, "Si2–Br4": 2.26, "Si2–Br5": 2.26}, "bader_charge_e": -0.36, "bader_charges_e": {"Cl1": -0.71, "Si2": 2.25, "Cl3": -0.69, "Br4": -0.61, "Br5": -0.6}, "work_function_eV": {"clean": 4.68, "with_it": 5.11}, "d_band_centre_of_the_bonded_atoms_when_clean_eV": 1.13, "largest_move_of_a_slab_atom_Å": 0.13, "wavenumbers_cm-1": "70i 14 21 40 48 58 87 94 154 157 199 226 384 430 474", "structure_Å": "Cl1 0.00 0.00 4.68; Si2 0.34 0.78 2.78; Cl3 -0.68 -0.93 1.77; Br4 2.60 0.88 2.78; Br5 -0.78 2.73 2.93; Si(s) 0.55 1.39 0.02; Ti(s) -0.71 -0.82 -0.87"}}, "notes": ["SiBr2Cl2* is taken as it lands from the gas, with no full bond from its Si to the slab. A form with one may be much lower, and may be the one in which it lands on another face.", "In RPBE the reactant lies above the free molecule at this structure, so that method's rates here mean little."], "run_times": ["a search for a fragment's poses with the learned potential PET-MAD (77 atoms): 396 s on 16 vCPUs (AMD EPYC).", "a search for a step's saddles with the learned potential PET-MAD (77 atoms): 1,696 s on 16 vCPUs (AMD EPYC).", "rev-vdW-DF2 search for a saddle and its ends in our DFT code, with the learned potential PET-MAD choosing the steps, 2 runs (77 atoms): 473 to 509 s each on 16 vCPUs (AMD EPYC).", "rev-vdW-DF2 relaxation of a slab in our DFT code (72 atoms): 25 s on 16 vCPUs (AMD EPYC).", "rev-vdW-DF2 single point on a slab in our DFT code, with a search for lower electronic states, 3 runs (72 to 77 atoms): 14 to 272 s each on 16 vCPUs (AMD EPYC).", "r²SCAN+rVV10 single point on a slab in our DFT code, with a search for lower electronic states, 2 runs (72 to 77 atoms): 85 to 131 s each on 16 vCPUs (AMD EPYC).", "optB88-vdW single point on a slab in our DFT code, with a search for lower electronic states, 2 runs (72 to 77 atoms): 27 to 46 s each on 16 vCPUs (AMD EPYC).", "RPBE single point on a slab in our DFT code, with a search for lower electronic states, 2 runs (72 to 77 atoms): 19 to 39 s each on 16 vCPUs (AMD EPYC).", "searches for saddles and their ends with a learned potential, and not DFT (77 atoms): 5 s on one shared H100.", "rev-vdW-DF2 force constants of an adsorbate by finite differences in our DFT code (77 atoms): 463 s on 16 vCPUs (AMD EPYC)."]}